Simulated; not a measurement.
{"formula": "Zr3CoGe2", "space_group": "Pnma", "property": "relaxed structure and formation energy", "method": {"name": "r²SCAN", "program": "dft", "known_error": "On magnetic metals in our tests, it missed measured formation enthalpies by 0.08 eV per atom and volumes by 2% on average. Its competing phases and elements may have used any of our builds. Put on one zero, their energies agreed within 0.13 meV per atom in nine of ten, but about one magnetic run in fifty ended in another state."}, "notes": ["A learned potential took the relaxation's first steps, and DFT finished it. No distortion of lower symmetry was looked for, except any that an order of spins or orbitals brings, so the crystal may be unstable against one.", "The hull is built from a list of measured and predicted phases of these elements, in the same method. Most of those were relaxed by a learned potential and then loosely by DFT, which in a few left the potential's cell as it was.", "In our tests the cohesive energies of 22 transition metals missed by 0.4 eV per atom on average, and a compound carries its elements' errors in proportion.", "The states at the Fermi level are averaged over about 0.1 eV.", "A label such as Zr1 counts that element's sites, in the structure's order.", "The formation energy is relative to ω-Zr (lower in r²SCAN than its usual form), ferromagnetic fcc Co (lower in r²SCAN than its usual form) and diamond Ge.", "Our list of phases has no other structure of this formula, so none was compared.", "r²SCAN puts the magnetic metals Cr, Fe and Co too low in energy beside many of their compounds, so one that has been made can seem unstable, most of all where that element is among its competing phases. In our tests, the formation energies of CoSb, Co₂P, Zr₂Co, HfCo₂, FeGe, FeSi and Cr₃Si lay about 0.1 to 0.2 eV per atom above measured ones, but those of Pt's alloys with Cr or Fe (CrPt₃, FePt, FePt₃ and Fe₃Pt) lay about as far below.", "r²SCAN can give a metal moments that are too large, or that the real one lacks, and can choose the wrong order."], "values": {"formation_energy_eV_per_atom": -0.732, "energy_above_hull_meV_per_atom": 29, "cohesive_energy_eV_per_atom": 5.66, "band_gap_eV": 0.0, "states_at_fermi_level_per_eV_per_atom": 0.53, "unenhanced_sommerfeld_coefficient_mJ_per_K2_per_mol_of_atoms": 1.26, "density_g_per_cm3": 7.21, "volume_Å3_per_atom": 18.36, "magnetic_order": "antiferromagnetic", "kind_of_order_is_decided_in_this_method": true, "net_moment_μB_per_formula_unit": 0.0, "dimensions_of_bonding": 3, "is_polar": false, "nearest_neighbours_Å": {"Co–Ge": 2.38, "Zr–Co": 2.59, "Zr–Ge": 2.77}, "neighbours": {"Zr1": "1 Co at 2.63 Å, 5 Ge (2 at 2.77, 2 at 2.80 and 1 at 2.93 Å) and 11 Zr at 3.44 to 3.91 Å", "Zr2": "2 Co at 2.59 Å, 5 Ge (4 at 2.79 to 2.88 and 1 at 3.30 Å) and 10 Zr at 3.22 to 3.91 Å", "Zr3": "5 Ge (2 at 2.78, 1 at 2.86 and 2 at 2.88 Å), 3 Co (1 at 2.85 and 2 at 2.89 Å) and 7 Zr at 3.22 to 3.76 Å", "Co": "3 Ge (2 at 2.38 and 1 at 2.41 Å) and 6 Zr at 2.59 to 2.89 Å", "Ge1": "1 Co at 2.41 Å and 8 Zr (7 at 2.77 to 2.93 and 1 at 3.30 Å)", "Ge2": "2 Co at 2.38 Å (110° apart) and 7 Zr at 2.78 to 2.87 Å"}, "shortest_distances_of_other_pairs_Å": {"Ge–Ge": 3.73, "Co–Co": 3.91}, "lowest_mixture_of_other_formulas": [{"formula": "Zr3Ge2", "space_group": "P4/mbm", "share_of_atoms": 0.691, "formation_energy_eV_per_atom": -0.894, "structure_is_by_analogy": true}, {"formula": "ZrCoGe", "space_group": "Pnma", "share_of_atoms": 0.171, "formation_energy_eV_per_atom": -0.682, "structure_is_from": "the Materials Project"}, {"formula": "Zr6Co23", "space_group": "Fm-3m", "share_of_atoms": 0.138, "formation_energy_eV_per_atom": -0.195, "structure_is_from": "the Materials Project"}], "energy_above_that_mixture_meV_per_atom": 29}, "structure": {"cell": {"a": 10.744, "b": 3.907, "c": 10.495}, "sites": [["Zr", "4c", 0.0506, 0.25, 0.1244], ["Zr", "4c", 0.2168, 0.25, 0.8048], ["Zr", "4c", 0.3795, 0.25, 0.0625], ["Co", "4c", 0.1341, 0.25, 0.3603], ["Ge", "4c", 0.3087, 0.25, 0.5047], ["Ge", "4c", 0.4836, 0.25, 0.8117]], "relaxed_in": "r²SCAN", "before_relaxation": {"source": "a calculated one from the Alexandria database", "space_group": "Pnma", "cell": {"a": 10.771, "b": 3.927, "c": 10.527}, "sites": [["Zr", "4c", 0.0509, 0.25, 0.1245], ["Zr", "4c", 0.2158, 0.25, 0.8065], ["Zr", "4c", 0.3793, 0.25, 0.0624], ["Co", "4c", 0.1342, 0.25, 0.3612], ["Ge", "4c", 0.3091, 0.25, 0.5053], ["Ge", "4c", 0.4835, 0.25, 0.8113]]}}, "notes_on_the_results": {"notes": ["The relaxed crystal is itself among the listed phases, one from Alexandria."]}, "run_times": {"relaxation_and_ground_state": ["The learned potential PET-OMat, first guess at the structure, which DFT may not use (24 atoms): 7 s on 4 vCPUs (Intel Xeon).", "r²SCAN single point (24 atoms, 24 k-points, spin-polarised): 35 s on 4 vCPUs (Intel Xeon).", "r²SCAN single point, 14 runs: from 16 s (24 atoms, 108 k-points, light settings) to 2.6 min (24 atoms, 224 k-points, spin-polarised) on 16 vCPUs, summing to 16 min.", "r²SCAN relaxation, 2 runs (24 atoms, 90 k-points, spin-polarised): 82 s (4 steps) and 2.0 min (6 steps) on 16 vCPUs (Intel Xeon).", "r²SCAN single point with band energies (24 atoms, 224 k-points, bands at 179 k-points, spin-polarised): 3.2 min on 16 vCPUs (Intel Xeon).", "Together these used 6.1 vCPU-hours."]}}